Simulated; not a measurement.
{"conductor": "Ru (hcp)", "grain_boundary": "asymmetric 53° boundary (12 -10 -2 3)/(-4 -6 10 13)", "guest": "C", "series": ["One C atom in each repeat of the asymmetric 53° boundary (12 -10 -2 3)/(-4 -6 10 13) of Ru (hcp)"], "method_of_the_energies": "Plane-wave PAW DFT in our DFT code, at 0 K, without vibrations or spin–orbit coupling. The periodic cell has 288 atoms, and two boundaries about 15 Å apart, which an inversion makes alike. r²SCAN relaxed its atoms (to 0.015 eV/Å, on a coarser mesh, and without the program's test for saddles) and its third vector. The energies are single points on a mesh of 16 k-points in the whole zone, in a single layer along the normal, with a Gaussian smearing of 0.15 eV extrapolated to none, and with the search for lower electronic states on. Those in PBEsol and RPBE are on r²SCAN's structures, scaled evenly to each method's own bulk volume. The plane waves fade out smoothly around 540 eV in r²SCAN, 510 eV in PBEsol and 510 eV in RPBE. The segregation energy is the cost of moving the guest to the boundary from the perfect crystal, so a negative one favours the boundary. In the perfect crystal the guest has the lowest of 3 forms that r²SCAN relaxed, in holes that a learned potential proposed or in an atom's place. That cell is fixed, and has 144 sites and 66 k-points. Any of the host's atoms that are gained or lost count at the bulk's energy. The clean boundary has the same cutoffs and k-points.", "method_of_the_resistance": "Landauer transmission at zero bias between two semi-infinite perfect crystals, from plane-wave PAW DFT in our DFT code, in r²SCAN, PBEsol and LAK (the meta-GGA of Lebeda, Aschebrock and Kümmel), all on one structure. The junction's potential comes from a slab of 432 atoms, with about 15 Å or more of each crystal, k-points that span 38 Å or more, a Gaussian smearing of 0.1 eV and no search for lower electronic states. Each crystal's potential comes from a bulk run of its own. The plane waves fade out smoothly around 540 eV in r²SCAN, 510 eV in PBEsol and 570 eV in LAK. The conductance per area, G, is averaged over the electrons' energies at 300 K, with the atoms at rest, and is summed over 42 inequivalent k-points in r²SCAN, on a fixed mesh of 10×8. With G₁ and G₂ the perfect crystals' ballistic conductances, the specific resistance is 1/G − (1/G₁ + 1/G₂)/2, a formula that takes the arriving electrons' directions to be randomised. 1 fΩ m² is 10⁻¹⁵ Ω m². The junction is one boundary of the periodic cell, cut midway to the next on each side, and not relaxed again. The program's second, refined self-consistent run was left out.", "structure_found_by": "The clean boundary is the lowest that r²SCAN relaxed after a search on learned potentials. The learned potential PET-MAD relaxed one C atom in each of 181 of the boundary's holes, which gave 123 unlike sites that lie within 4 Å of its plane and beside a disturbed atom. This series takes that potential's three lowest, and others spread evenly over its ranks. This one was number 64 from the lowest, and r²SCAN relaxed it, with no annealing. The guests repeat with the cell.", "tests": "For three lone O and C atoms at such boundaries in Ru and Cu, finer meshes at the boundary changed the segregation energy by at most 0.025 eV (2.5%). A finer sum over k-points, with 15 Å of each crystal in place of 11, changed the added resistance by at most 3% of itself. Thicker grains weren't tested with a guest. Without one, grains about 1.7 times as thick changed the resistance by 7% in MoSi2, by 4% in Cu and by under 2% in seven other conductors. On 15 ordered grain boundaries in 11 conductors, 25 Å of each crystal in the slab changed the resistance by at most 0.5%. As a second code, SIESTA with TBtrans repeated 21 of our smaller general boundaries and faults in PBEsol, on the same structures and by the same formula. Of those, 9 had guests, and all were drawn at random. Our DFT code's whole resistance differed from SIESTA's by a median 0.9%, and by at most 19%.", "lab_check": "We found no usable measurement of what a known amount of an impurity adds to a boundary's resistance. On elemental metals' clean boundaries this method missed its lab check, as in earlier studies, since real polycrystals resisted up to several times as much. These energies haven't been compared with measurements.", "geometry": {"chosen": "At random, from the boundaries with unlike planes on the two sides that fit a small periodic cell, are turned by over 15° and lie over 10° from a symmetric one. It stands for a general boundary, but isn't a draw from a real film's.", "lower grain": {"plane": "(12 -10 -2 3)", "along_x": "[-1 -4 5 -6]"}, "upper grain": {"plane": "(-4 -6 10 13)", "along_x": "[-1 -4 5 -6]"}, "disorientation_deg": 53, "that_smallest_equivalent_rotation's_axis_from_the_boundary's_normal_deg": 54, "largest_strain_of_either_grain_in_the_plane_percent": 0.12, "r²SCAN_lattice_constants_A": [2.704, 2.704, 4.262]}, "guests_per_nm2": 0.77, "segregation_energy_eV": {"r²SCAN": -0.37, "PBEsol": -0.35, "RPBE": -0.31}, "resistance": {"r²SCAN": {"specific_resistance_fOhm_m2": 0.808, "conductance_per_fOhm_m2": 0.6953, "perfect_crystal's_ballistic_conductance_per_fOhm_m2": {"lower grain": 1.47, "upper grain": 1.73}, "percent_of_channels_reflected": {"lower grain": 52.6, "upper grain": 59.7}, "percent_that_must_reflect_for_want_of_a_channel_at_the_same_wavevector_of_this_cell": {"lower grain": 0.0, "upper grain": 15.0}, "change_in_the_resistance_on_every_other_k_point_percent": 0.8}, "PBEsol": {"specific_resistance_fOhm_m2": 0.807, "conductance_per_fOhm_m2": 0.6941, "perfect_crystal's_ballistic_conductance_per_fOhm_m2": {"lower grain": 1.46, "upper grain": 1.72}, "percent_of_channels_reflected": {"lower grain": 52.5, "upper grain": 59.6}, "percent_that_must_reflect_for_want_of_a_channel_at_the_same_wavevector_of_this_cell": {"lower grain": 0.0, "upper grain": 15.0}, "change_in_the_resistance_on_every_other_k_point_percent": 0.6}, "LAK": {"specific_resistance_fOhm_m2": 0.817, "conductance_per_fOhm_m2": 0.6913, "perfect_crystal's_ballistic_conductance_per_fOhm_m2": {"lower grain": 1.47, "upper grain": 1.73}, "percent_of_channels_reflected": {"lower grain": 52.9, "upper grain": 60.0}, "percent_that_must_reflect_for_want_of_a_channel_at_the_same_wavevector_of_this_cell": {"lower grain": 0.0, "upper grain": 15.0}, "change_in_the_resistance_on_every_other_k_point_percent": 0.8}}, "its_range_across_methods_as_percent_of_their_mean": 1.2, "resistivity_that_one_such_boundary_across_a_line_every_10_nm_would_add_uOhm_cm": {"r²SCAN": 8.08, "PBEsol": 8.07, "LAK": 8.17}, "the_clean_boundary": {"r²SCAN_energy_J_m2": 2.04, "specific_resistance_fOhm_m2": {"r²SCAN": 0.787, "PBEsol": 0.787, "LAK": 0.795}}, "added_resistance": {"fOhm_m2": {"r²SCAN": 0.021, "PBEsol": 0.02, "LAK": 0.022}, "as_percent_of_the_clean": {"r²SCAN": 2.6, "PBEsol": 2.5, "LAK": 2.7}, "agreement": "Every method has the resistance rise.", "fOhm_m2_on_every_other_k_point": {"r²SCAN": 0.022, "PBEsol": 0.02, "LAK": 0.022}}, "the_boundary": {"about": "In r²SCAN, against the perfect crystal with as many atoms. An atom is disturbed if its dozen or so nearest neighbours lie, as a root mean square, over 0.26 Å from their places on either side. Those counts, the distances and the holes are of the host's atoms alone. A guest's neighbours reach to 1.25 times its shortest bond to another element, allowing for the atoms' sizes.", "guests": [{"height_over_the_boundary's_plane_A": -1.9, "neighbours_A": [["Ru", 1.97], ["Ru", 2.0], ["Ru", 2.01], ["Ru", 2.03], ["Ru", 2.03], ["Ru", 2.14]], "Voronoi_volume_A3": 8.5, "Bader_charge_e": -0.87}], "the_guest_in_the_bulk": {"sort": "an added atom", "neighbours_A": [["Ru", 2.0], ["Ru", 2.0], ["Ru", 2.0], ["Ru", 2.0], ["Ru", 2.0], ["Ru", 2.0]], "Voronoi_volume_A3": 8.0, "Bader_charge_e": -0.9}, "farthest_that_a_host_atom_moved_A": 0.26, "with_the_guests": {"repeat's_area_A2": 129.8, "excess_volume_A3_per_A2": 0.29, "disturbed_atoms_per_nm2": 33.9, "thickness_of_their_layer_A": 5.7, "change_in_pairs_within_3.24_A_per_nm2": {"Ru–Ru": -16.2}, "shortest_distances_A": {"Ru–Ru": {"here": 2.31, "in_the_bulk": 2.64}}, "roomiest_hole's_distance_to_its_atoms_A": {"here": 2.18, "in_the_bulk": 1.89}}, "clean": {"repeat's_area_A2": 129.8, "excess_volume_A3_per_A2": 0.25, "disturbed_atoms_per_nm2": 33.9, "thickness_of_their_layer_A": 5.7, "change_in_pairs_within_3.24_A_per_nm2": {"Ru–Ru": -14.6}, "shortest_distances_A": {"Ru–Ru": {"here": 2.32, "in_the_bulk": 2.64}}, "roomiest_hole's_distance_to_its_atoms_A": {"here": 2.17, "in_the_bulk": 1.89}}}, "structure": {"repeat_in_the_plane_A": [[11.129, 0.0, 0.0], [1.6223, 11.665, 0.0]], "lower_crystal": {"fills_the_heights_below_A": 0.0, "vectors_A": [[11.129, 0.0, 0.0], [1.6223, 11.665, 0.0], [-1.6306, -4.7782, 0.208]], "atoms_A": [["Ru", 2.94, 4.907, -0.087], ["Ru", 1.634, 3.527, 1.751]]}, "atoms_between_A": [["Ru", 9.814, 6.752, 0.088], ["Ru", 1.306, 0.131, 0.118], ["Ru", 8.187, 1.971, 0.274], ["Ru", 1.296, 7.014, 0.347], ["Ru", 10.807, 2.24, 0.529], ["Ru", 8.174, 8.875, 0.532], ["Ru", 6.542, 4.091, 0.681], ["Ru", 10.787, 9.121, 0.747], ["Ru", 9.163, 4.342, 0.916], ["Ru", 6.53, 10.971, 0.927], ["Ru", 4.899, 6.187, 1.135], ["Ru", 9.161, 11.239, 1.186], ["Ru", 3.27, 1.412, 1.306], ["Ru", 7.527, 6.453, 1.366], ["Ru", 5.88, 1.683, 1.563], ["Ru", 3.242, 8.317, 1.575], ["Ru", 1.654, 3.534, 1.74], ["Ru", 5.857, 8.57, 1.763], ["Ru", 1.613, 10.413, 1.963], ["Ru", 4.276, 3.765, 1.987], ["Ru", 11.134, 5.635, 2.18], ["Ru", 4.229, 10.68, 2.247], ["Ru", 9.502, 0.843, 2.351], ["Ru", 2.616, 5.901, 2.448], ["Ru", 9.523, 7.741, 2.601], ["Ru", 0.988, 1.124, 2.61], ["Ru", 7.842, 2.966, 2.779], ["Ru", 12.1, 8.006, 2.861], ["Ru", 7.853, 9.871, 2.998], ["Ru", 10.489, 3.243, 3.009], ["Ru", 6.243, 5.026, 3.208], ["Ru", 10.478, 10.113, 3.274], ["Ru", 8.865, 5.299, 3.424], ["Ru", 4.561, 0.336, 3.436], ["Ru", 7.157, 0.575, 3.619], ["Ru", 4.558, 7.183, 3.634], ["Ru", 7.188, 7.402, 3.772], ["Ru", 2.952, 2.37, 3.822], ["Ru", 5.579, 2.63, 4.09], ["Ru", 2.858, 9.276, 4.1], ["Ru", 1.346, 4.502, 4.28], ["Ru", 5.434, 9.592, 4.286], ["Ru", 12.395, 11.388, 4.417], ["Ru", 4.002, 4.781, 4.421], ["Ru", 9.13, 1.866, 4.685], ["Ru", 10.874, 6.629, 4.735], ["Ru", 3.864, 11.637, 4.751], ["C", 7.284, 9.091, 4.903], ["Ru", 2.289, 6.874, 4.958], ["Ru", 0.637, 2.129, 5.026], ["Ru", 9.264, 8.706, 5.093], ["Ru", 7.548, 3.853, 5.383], ["Ru", 7.455, 10.968, 5.568], ["Ru", 10.182, 4.207, 5.578], ["Ru", 11.775, 9.025, 5.593], ["Ru", 5.919, 6.058, 5.673], ["Ru", 8.503, 6.296, 5.678], ["Ru", 10.029, 11.198, 5.702], ["Ru", 4.243, 1.253, 5.943], ["Ru", 4.211, 8.109, 6.062], ["Ru", 2.821, 3.366, 6.176], ["Ru", 5.373, 3.556, 6.698], ["Ru", 0.442, 0.44, 6.758], ["Ru", 7.035, 8.516, 6.768], ["Ru", 4.95, 10.42, 6.85], ["Ru", 3.756, 5.592, 6.857], ["Ru", 1.201, 5.311, 6.901], ["Ru", 6.839, 1.427, 6.903], ["Ru", 9.363, 1.915, 7.053], ["Ru", 2.436, 9.676, 7.329], ["Ru", 10.133, 6.438, 7.447], ["Ru", 11.219, 10.86, 7.795], ["Ru", 7.503, 6.021, 7.82], ["Ru", 1.571, 2.471, 7.9], ["Ru", 8.546, 10.595, 7.947], ["Ru", 5.274, 7.263, 8.126], ["Ru", 10.47, 3.898, 8.195], ["Ru", 2.58, 7.203, 8.252], ["Ru", 7.798, 3.557, 8.311], ["Ru", 4.679, 0.267, 8.382], ["Ru", 11.432, 8.412, 8.493], ["Ru", 2.029, 0.035, 8.648], ["Ru", 8.785, 8.133, 8.824], ["Ru", 5.501, 4.819, 8.883], ["Ru", 2.89, 4.551, 9.031], ["Ru", 10.793, 1.218, 9.095], ["Ru", 8.193, 0.976, 9.182], ["Ru", 6.555, 9.431, 9.183], ["Ru", 3.955, 9.144, 9.44], ["Ru", 11.822, 5.841, 9.469], ["Ru", 5.911, 2.272, 9.524], ["Ru", 9.208, 5.556, 9.727], ["Ru", 3.263, 2.044, 9.849], ["Ru", 1.699, 10.387, 9.859], ["Ru", 10.195, 10.109, 10.052], ["Ru", 6.884, 6.834, 10.144], ["Ru", 0.977, 3.288, 10.265], ["Ru", 4.229, 6.582, 10.341], ["Ru", 7.872, 11.375, 10.426], ["Ru", 9.471, 3.021, 10.494], ["Ru", 1.959, 7.857, 10.672], ["Ru", 5.27, 11.14, 10.711], ["Ru", 7.2, 4.27, 10.879], ["Ru", 10.477, 7.581, 10.905], ["Ru", 4.599, 3.997, 11.12], ["Ru", 1.334, 0.733, 11.12], ["Ru", 8.193, 8.848, 11.276], ["Ru", 9.848, 0.445, 11.35], ["Ru", 2.302, 5.271, 11.515], ["Ru", 5.574, 8.594, 11.549], ["Ru", 7.54, 1.721, 11.649], ["Ru", 10.816, 5.022, 11.775], ["Ru", 3.314, 9.84, 11.906], ["Ru", 4.932, 1.471, 11.936], ["Ru", 8.534, 6.284, 12.154], ["Ru", 11.797, 9.581, 12.169], ["Ru", 2.64, 2.727, 12.331], ["Ru", 5.908, 6.018, 12.39], ["Ru", 9.502, 10.837, 12.544], ["Ru", 11.142, 2.472, 12.581], ["Ru", 3.608, 7.296, 12.769], ["Ru", 6.901, 10.589, 12.771], ["Ru", 8.86, 3.726, 12.955], ["Ru", 0.993, 7.033, 12.999], ["Ru", 2.986, 0.183, 13.166], ["Ru", 6.236, 3.476, 13.198], ["Ru", 9.835, 8.297, 13.373], ["Ru", 1.976, 11.583, 13.414], ["Ru", 3.942, 4.736, 13.594], ["Ru", 7.213, 8.037, 13.616], ["Ru", 9.177, 1.187, 13.793], ["Ru", 1.342, 4.471, 13.831], ["Ru", 4.929, 9.299, 14.002], ["Ru", 6.579, 0.932, 14.014], ["Ru", 10.173, 5.738, 14.222], ["Ru", 2.308, 9.04, 14.244], ["Ru", 4.286, 2.189, 14.401], ["Ru", 7.558, 5.481, 14.46], ["Ru", 11.148, 10.298, 14.619], ["Ru", 1.658, 1.93, 14.662], ["Ru", 5.254, 6.741, 14.838], ["Ru", 8.53, 10.039, 14.866], ["Ru", 10.501, 3.193, 15.038], ["Ru", 2.635, 6.485, 15.079]], "upper_crystal": {"fills_the_heights_above_A": 15.16, "vectors_A": [[11.129, 0.0, 0.0], [1.6223, 11.665, 0.0], [-5.8868, -3.5539, 0.2078]], "atoms_A": [["Ru", 3.95, 4.737, 13.584], ["Ru", 2.644, 6.486, 15.073]]}}, "run_times": ["relaxations of the guest in the boundary's holes, on the learned potential PET-MAD (288 atoms): 882 s on 32 vCPUs (AMD EPYC).", "r²SCAN relaxation of the boundary with its guest, in our DFT code (288 atoms): 23 s on one H200.", "r²SCAN single points of the grains' perfect crystals, in our DFT code, 2 runs (2 atoms): 6 to 27 s each on one H200.", "r²SCAN relaxation of the clean boundary, in our DFT code (286 atoms): 12 s on one H200.", "relaxations of the guest in the perfect crystal's holes, on the learned potential PET-MAD (145 atoms): 63 s on 16 vCPUs (Intel Xeon).", "r²SCAN relaxation of the guest in the perfect crystal, in our DFT code, 3 runs (144 to 145 atoms): 190 to 307 s each on 16 vCPUs (AMD EPYC).", "r²SCAN single point of the perfect supercell, in our DFT code (144 atoms): 56 s on 16 vCPUs (AMD EPYC).", "r²SCAN single point of the guest in the perfect crystal, in our DFT code (145 atoms): 96 s on one H200.", "r²SCAN single point of the perfect supercell, in our DFT code (144 atoms): 72 s on one H200.", "PBEsol relaxation of the bulk, in our DFT code (2 atoms): 8 s on 16 vCPUs (AMD EPYC).", "PBEsol single point of the guest in the perfect crystal, in our DFT code (145 atoms): 54 s on one H200.", "PBEsol single point of the perfect supercell, in our DFT code (144 atoms): 40 s on one H200.", "RPBE relaxation of the bulk, in our DFT code (2 atoms): 9 s on 16 vCPUs (AMD EPYC).", "RPBE single point of the guest in the perfect crystal, in our DFT code (145 atoms): 67 s on one H200.", "RPBE single point of the perfect supercell, in our DFT code (144 atoms): 44 s on one H200.", "r²SCAN single point of the bicrystal with its guests, in our DFT code (288 atoms): 118 s on one H200.", "PBEsol single point of the bicrystal with its guests, in our DFT code (288 atoms): 60 s on one H200.", "PBEsol single points of the grains' perfect crystals, in our DFT code (2 atoms): 13 s on one H200.", "RPBE single point of the bicrystal with its guests, in our DFT code (288 atoms): 65 s on one H200.", "RPBE single points of the grains' perfect crystals, in our DFT code (2 atoms): 12 s on one H200.", "r²SCAN single point of the bicrystal, in our DFT code (286 atoms): 119 s on one H200.", "PBEsol single point of the bicrystal, in our DFT code (286 atoms): 53 s on one H200.", "RPBE single point of the bicrystal, in our DFT code (286 atoms): 68 s on one H200.", "r²SCAN transmission in our DFT code, 2 runs (431 to 432 atoms): 468 to 488 s each on one H200.", "PBEsol transmission in our DFT code, 2 runs (431 to 432 atoms): 419 to 441 s each on one H200.", "LAK transmission in our DFT code, 2 runs (431 to 432 atoms): 505 to 528 s each on one H200.", "r²SCAN relaxation of the boundary with its guests taken out again, in our DFT code (286 atoms): 27 s on one H200."]}